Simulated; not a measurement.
{"formula": "Mg3Rh2Pt", "space_group": "Cmmm", "property": "plasma frequency and Fermi velocity", "method": {"name": "r²SCAN", "program": "The DFT code and BoltzTraP2 26.3.1", "known_error": "In our tests on 28 metals, its plasma frequencies missed the measured ones by 13% in the median and were mostly too high, most of all in the magnets Fe and FeSn, at 1.7 and 2.6 times the measured."}, "notes": ["BoltzTraP2 interpolated the bands from 375 irreducible k-points. The sums over the Fermi surface are at 300 K, without spin–orbit coupling. The plasma frequency is Drude's, unscreened. All electrons are taken to have one mean free path λ, which isn't calculated. Correlations that make electrons heavier are left out."], "values": {"plasma_frequency_eV": 6.14, "rms_fermi_velocity_1e5_m_per_s": 7.56, "resistivity_times_mean_free_path_1e-16_ohm_m2": 10.4, "lowest_plasma_frequency_eV": 5.99, "highest_plasma_frequency_eV": 6.36, "resistivity_times_mean_free_path_along_best_axis_1e-16_ohm_m2": 9.98, "resistivity_times_mean_free_path_along_worst_axis_1e-16_ohm_m2": 11.2}, "structure": {"cell": {"a": 4.367, "b": 13.097, "c": 3.13}, "sites": [["Mg", "2a", 0, 0, 0], ["Mg", "4i", 0, 0.331, 0], ["Rh", "4j", 0, 0.1658, 0.5], ["Pt", "2c", 0.5, 0, 0.5]], "relaxed_in": "r²SCAN", "starting_structure": "a calculated one from the Alexandria database"}, "ground_state": {"method": "r²SCAN", "program": "dft", "energy_above_hull_meV_per_atom": 11, "magnetic_order": "none"}, "notes_on_the_results": {"notes": ["The plasma frequency is 6.36 eV along a, 6.04 along c and 5.99 along b, with a root mean square of 6.14. On their own k-mesh, these sums have 0.38 states per eV and atom at the Fermi level.", "The resistivity times λ is 9.98 × 10⁻¹⁶ Ω m² along a, 9.98 along c and 11.2 along b, with a harmonic mean of 10.4.", "The remaining notes are on the crystal's structure and ground state.", "The crystal lies 11 meV per atom above another structure of this formula, one built by analogy with a form of Rh₂PtZn₃, in space group P-3m1."]}, "run_times": {"this_property": ["r²SCAN single point with band energies, 2 runs (6 atoms, 486 k-points): 17 s (bands at 152 k-points) and 19 s (bands at 320 k-points) on 4 vCPUs (AMD EPYC).", "r²SCAN single point with band energies (6 atoms, 486 k-points, bands at 375 k-points): 8 s on 16 vCPUs (AMD EPYC).", "BoltzTraP2, band interpolation and Boltzmann transport, 2 runs (6 atoms, 6 bands): 13 s (152 irreducible k-points) and 14 s (375 irreducible k-points) on 4 vCPUs (AMD EPYC).", "Together these used 6.3 vCPU-minutes."]}}